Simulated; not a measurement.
{"formula": "Mg3Ga2Al2", "space_group": "Immm", "property": "optical response and colour of a metal", "method": {"name": "r²SCAN", "program": "dft", "known_error": "In our tests on 21 metals, its reflectance near 633 nm missed the measured one by 4 percentage points in the median, but by 19 to 28 in copper, TiN and AuAl₂, and in an earlier test by 38 in VN."}, "notes": ["The spectrum is that of independent particles, without local fields or spin–orbit coupling. The free electrons' damping isn't calculated, but taken as 0.1 eV. The transitions between bands are smeared by 0.1 eV, and their lifetimes, which would smooth peaks and dips, are left out.", "A reflectance is a flat surface's at normal incidence, and the colour is that of its mirror reflection in daylight. They and ε are means over polarisations. The film is free-standing and has that mean ε, and the sunlight is AM1.5G. The sphere is far smaller than the wavelength, and a value for a range is a mean over photon energy. The dip is the lowest clear local minimum from 390 to 750 nm, and its place is only rough.", "The lowest plasmon is taken as the first energy at which ε₁ rises through zero with an ε₂ under 2, or under 5 if that zero is sharp. The strongest peak of energy loss can lie far higher. Over 8 eV ε₁ often grazes zero, so the plasmon can be many eV wide, and another zero could have counted. Its energy hasn't been tested against measurement."], "values": {"unscreened_plasma_energy_of_free_electrons_eV": 8.03, "polarisation_of_plasmon_and_onset": "none, as they are those of the mean ε", "lowest_plasmon_eV": 13.53, "interband_onset_eV": null, "reflectance_percent": {"450 nm": 79, "550 nm": 80, "633 nm": 80, "650 nm": 80}, "permittivity_at_633_nm": {"ε1": -28, "ε2": 28}, "dip_in_reflectance": {"wavelength_nm": 430, "reflectance_percent": 79}, "interband_ε2": {"0.5 eV": 119, "0.75 eV": 55, "1 eV": 46, "1.25 eV": 41, "1.5 eV": 39, "2 eV": 26, "3 eV": 11, "5 eV": 2.0}, "plasmonic_quality_−ε1/ε2_at_633_nm": 1.0, "colour_CIELAB": {"L*": 92, "a*": 0, "b*": 0, "C*": 1}, "sunlight_absorbed_by_an_opaque_piece_percent": 18, "daylight_through_a_10_nm_film_percent": 12, "width_of_hyperbolic_range_eV": 0.0, "absorption_of_a_small_sphere_in_water_um2_per_um3": {"400 to 700 nm": 7.0, "700 to 1350 nm": 2.0}, "mean_interband_ε2_from_800_to_2500_nm": 55}, "structure": {"cell": {"a": 3.095, "b": 4.479, "c": 18.791}, "sites": [["Mg", "2a", 0, 0, 0], ["Mg", "4j", 0.5, 0, 0.2964], ["Ga", "4j", 0.5, 0, 0.1451], ["Al", "4i", 0, 0, 0.4299]], "relaxed_in": "r²SCAN", "starting_structure": "a calculated one from the Alexandria database"}, "ground_state": {"method": "r²SCAN", "program": "dft", "energy_above_hull_meV_per_atom": 59, "magnetic_order": "none"}, "notes_on_the_results": {"notes": ["The free electrons' plasma energy is 8.03 eV (8.0 along a, 8.0 along b and 8.1 along c). With the transitions between bands, the lowest plasmon lies at 13.53 eV, where the mean ε₁ rises through zero and ε₂, with the free electrons' part, is 0.08.", "The mean ε₂ of the transitions between bands is already over 1 at 0.3 eV, the lowest energy that is looked at, so no onset is given. A clear window, in which it stays under 1 just above the plasmon, is looked for only where the plasmon lies under 5 eV.", "At 633 nm, depending on the polarisation, it reflects 83% along a, 78% along b and 78% along c, a contrast of 5 points.", "The absorption of a small sphere of it in water has no strong, clear peak between 0.5 and 5 eV, but rises to 63 μm² per μm³ by 5 eV. The sphere's plasmon needs ε₁ near −3.5 and a small ε₂."]}, "run_times": {"this_property": ["r²SCAN single point with independent-particle optics (7 atoms, 512 k-points, 72 bands, k·p interpolation between the k-points): 83 s on 4 vCPUs (AMD EPYC)."]}}